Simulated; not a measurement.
{"series": "Loss of Cl from FeClₙ as a radical, in the gas", "what_changes": "the number of ligands, n", "about": "These values are gathered from the members' own records, and the series may have further members that aren't given here. A pair of members is compared in the methods that have both. The methods disagree on it if two put it in opposite orders, each by more than any stated margin, and it's otherwise too close to tell if one is within that margin. Signs are counted likewise. A percentage is null where the mean size is within the margin. Agreement between methods doesn't show that they're right.", "quantities": [{"quantity": "the reaction's enthalpy at 298 K, in kJ/mol", "methods_and_checks": ["Single points, in Gaussian bases, on PBE0-D3(BJ) structures, with shared vibrational and spin–orbit terms. CCSD(T) is in a triple-zeta basis, with MP2's correction to quadruple zeta. A member may never have been made. The check that follows covers only the members that are marked as within it. On 30 measured transition metals' bond enthalpies (nearly all to F, Cl or methyl, and none of them to Zr or Hf), ωB97M-V is off by a mean of 18 kJ/mol (4.8%), and passes the marks that were set beforehand."], "members": [{"member": "FeCl3", "note": "It's within the check. ωB97M-V's reaction energy is 29 kJ/mol below CCSD(T)'s 247 (both electronic), so the main value is unsure. CCSD(T) is unsure for FeCl3, whose T1 diagnostic is 0.046.", "ωB97M-V": 210.0, "PBE0-D3(BJ)": 232.8, "r²SCAN-D4": 285.4, "ωB97M(2)": 226.5, "CCSD(T)": 239.4}, {"member": "FeCl2", "note": "It's within the check. ωB97M-V's reaction energy is 35 kJ/mol below CCSD(T)'s 496 (both electronic), so the main value is unsure. In ωB97M-V, FeCl is a mixture of spins (⟨S²⟩ is 4.06, against 3.75 for a pure quartet), and its energy isn't corrected for that. The methods disagree on the spin of FeCl: the sextet is lower in PBE0-D3(BJ) and r²SCAN-D4 and ωB97M(2). Every value is for the quartet. CCSD(T) is unsure for FeCl, whose T1 diagnostic is 0.131.", "ωB97M-V": 454.5, "PBE0-D3(BJ)": 470.2, "r²SCAN-D4": 471.4, "ωB97M(2)": 456.6, "CCSD(T)": 489.7}, {"member": "FeCl", "note": "It's within the check. ωB97M-V's reaction energy is 51 kJ/mol above CCSD(T)'s 294 (both electronic), so the main value is unsure. In ωB97M-V, FeCl is a mixture of spins (⟨S²⟩ is 4.06, against 3.75 for a pure quartet), and its energy isn't corrected for that. The methods disagree on the spin of FeCl: the sextet is lower in PBE0-D3(BJ) and r²SCAN-D4 and ωB97M(2). Every value is for the quartet. CCSD(T) is unsure for FeCl, whose T1 diagnostic is 0.131.", "ωB97M-V": 341.1, "PBE0-D3(BJ)": 343.6, "r²SCAN-D4": 370.2, "ωB97M(2)": 342.6, "CCSD(T)": 290.2}], "agreement": {"margin": 4.0, "all methods": {"on_each_member's_sign": {"agree": 3, "disagree": 0}, "on_each_pair's_order": {"agree": 3, "disagree": 0}}, "PBE0-D3(BJ) against ωB97M-V": {"on_each_member's_sign": {"agree": 3, "disagree": 0}, "on_each_pair's_order": {"agree": 3, "disagree": 0}, "mean_difference": 13.7, "mean_absolute_difference_as_percent_of_the_mean_size": 4.1, "mean_absolute_difference_in_changes_between_members_as_percent_of_their_mean_size": 8.3}, "r²SCAN-D4 against ωB97M-V": {"on_each_member's_sign": {"agree": 3, "disagree": 0}, "on_each_pair's_order": {"agree": 3, "disagree": 0}, "mean_difference": 40.5, "mean_absolute_difference_as_percent_of_the_mean_size": 12.1, "mean_absolute_difference_in_changes_between_members_as_percent_of_their_mean_size": 23.9}, "ωB97M(2) against ωB97M-V": {"on_each_member's_sign": {"agree": 3, "disagree": 0}, "on_each_pair's_order": {"agree": 3, "disagree": 0}, "mean_difference": 6.7, "mean_absolute_difference_as_percent_of_the_mean_size": 2.0, "mean_absolute_difference_in_changes_between_members_as_percent_of_their_mean_size": 6.1}, "CCSD(T) against ωB97M-V": {"on_each_member's_sign": {"agree": 3, "disagree": 0}, "on_each_pair's_order": {"agree": 3, "disagree": 0}, "mean_difference": 4.57, "mean_absolute_difference_as_percent_of_the_mean_size": 11.5, "mean_absolute_difference_in_changes_between_members_as_percent_of_their_mean_size": 35.2}}}, {"quantity": "the length of the bond that breaks, in Å", "methods_and_checks": ["Relaxed in PBE0-D3(BJ), in the DFT code. On 33 measured gas-phase bond lengths, PBE0-D3(BJ) is off by a mean of 0.009 Å (0.5%), and passes the marks that were set beforehand."], "members": [{"member": "FeCl3", "PBE0-D3(BJ)": 2.123}, {"member": "FeCl2", "PBE0-D3(BJ)": 2.129}, {"member": "FeCl", "PBE0-D3(BJ)": 2.105}]}]}